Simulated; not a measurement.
{"formula": "Cs2KAgF6", "space_group": "Fm-3m", "property": "orbital make-up of the electronic states", "method": {"name": "r²SCAN, with Löwdin's projections of the states", "program": "our DFT code", "known_error": "In our tests on 61 crystals, our DFT code and VASP agreed within 0.05 eV on a centre and 1 point on a share nine times in ten, but another choice of orbitals often changes a share by 10 to 60% of itself, and typically moves a centre by 0.1 eV, or by 0.3 for an early metal's d and 0.7 for a metal's p."}, "notes": ["Our DFT code projects the states on free atoms' orbitals, made orthogonal by Löwdin's method, and our own script averages over energy, so counts and shares are approximate.", "A shell's centre is the mean energy of the middle 80% of its filled states, over all its element's atoms, and its marks are the means around their 10% and 90% points. Its count includes its share of the bonds, so a formally empty shell has one too.", "What a shell has below the lowest energy that is counted, as in the 2s bands of N, O and F, is left out, so its count can be short.", "Energies are from the valence-band top, and states are counted down to −12 eV, or −17 for Cs 5p and K 3p. A shell may have gaps between its marks, so its centre is a mean and needn't be a level. Weight in a distant band can pull a mark far out, and the centre too.", "The shares of the highest filled and the lowest empty state are means over any states that are degenerate with them. Those within 0.3 eV can differ, since a flatter band nearby can outweigh that state.", "The rest of the states lies in shells that aren't named, such as most elements' outer s, or in no orbital, as between the atoms. Most metals' empty p shells aren't projected on, so their neighbours' counts and shares take in part of that weight.", "The empty d shell of Cs isn't projected on, so the other atoms' shares take in part of that weight.", "These states are calculated without spin–orbit coupling, which would split Cs 5p.", "The remaining notes are on the crystal's structure and ground state.", "r²SCAN can choose the wrong magnetic order, or give one to a crystal that really has none."], "caution": "The crystal's structure or ground state is in some doubt; see the notes after the results.", "values": {"filled_shells": {"Cs 5p": {"electrons_per_atom": 5.9, "centre_eV": -5.65, "lower_mark_eV": -5.9, "upper_mark_eV": -4.9}, "K 3p": {"electrons_per_atom": 6.0, "centre_eV": -10.45, "lower_mark_eV": -10.5, "upper_mark_eV": -10.4}, "Ag 4d": {"electrons_per_atom": 8.9, "centre_eV": -3.48, "lower_mark_eV": -5.4, "upper_mark_eV": -0.6}, "F 2p": {"electrons_per_atom": 5.7, "centre_eV": -2.08, "lower_mark_eV": -4.1, "upper_mark_eV": -1.1}}, "shares_within_0.3_eV_of_the_valence_band_top_percent": {"F 2p": 60, "Ag 4d": 37, "the rest": 3}, "shares_within_0.3_eV_of_the_conduction_band_bottom_percent": {"F 2p": 49, "Ag 4d": 48, "the rest": 3}, "shares_of_the_highest_filled_state_percent": {"F 2p": 61, "Ag 4d": 37, "the rest": 2}, "shares_of_the_lowest_empty_state_percent": {"F 2p": 48, "Ag 4d": 48, "the rest": 4}}, "structure": {"cell": {"a": 9.211}, "sites": [["Cs", "8c", 0.25, 0.25, 0.25], ["K", "4a", 0, 0, 0], ["Ag", "4b", 0.5, 0.5, 0.5], ["F", "24e", 0.2745, 0, 0]], "relaxed_in": "r²SCAN", "starting_structure": "a measured one from the Crystallography Open Database"}, "ground_state": {"method": "r²SCAN", "program": "our DFT code", "energy_above_hull_meV_per_atom": 0, "magnetic_order": "antiferromagnetic"}, "repeats": [{"of": "the analysis of the shells", "report": ["Our own script projected VASP's r²SCAN states of our DFT code's structure on free atoms' orbitals, made orthogonal by Löwdin's method, so counts and shares are approximate.", "Filled states per atom, of the shells that this analysis covers, with their centre, and in brackets their mean energies around the 10% and the 90% mark: Cs 5p, 5.9 electrons at −5.63 eV (−5.85 to −4.86); K 3p, 6.0 electrons at −10.47 eV (−10.49 to −10.45); Ag 4d, 8.9 electrons at −3.46 eV (−5.36 to −0.62); F 2p, 5.7 electrons at −2.07 eV (−4.14 to −1.11).", "Energies are from the valence-band top, and states are counted down to −12 eV, or −17 for Cs 5p and K 3p. A shell may have gaps between its marks, and a little weight in a distant band can pull either one far out.", "The highest energy at which Cs 5p holds most of the states is −5.35 eV, and the next band begins 1.05 eV above that. The highest energy at which K 3p holds most of the states is −10.45 eV, and the next band begins 4.40 eV above that."]}, {"of": "the analysis of the band edges", "report": ["Our own script projected VASP's r²SCAN states of our DFT code's structure on free atoms' orbitals, made orthogonal by Löwdin's method, so counts and shares are approximate.", "States within 0.3 eV of the valence-band top: 60% F 2p, 37% Ag 4d and 3% in other orbitals. The highest filled state itself is 61% F 2p and 37% Ag 4d.", "States within 0.3 eV of the conduction-band bottom: 49% F 2p, 48% Ag 4d and 3% in other orbitals. The lowest empty state itself is 48% Ag 4d, 48% F 2p and 4% in other orbitals.", "The analysis covers only Ag 4d and F 2p, so any other shell, such as the s of Cs, K and Ag, counts among the other orbitals, however large its part."]}], "notes_on_the_results": {"notes": ["The highest energy at which Cs 5p holds most of the states is −5.35 eV, and the next band begins 1.00 eV above that. The highest energy at which K 3p holds most of the states is −10.40 eV, and the next band begins 4.30 eV above that.", "The remaining notes are on the crystal's structure and ground state.", "Without a U, the gap in r²SCAN of a compound with moments on an open d shell can be several times too narrow."]}, "run_times": {"this_property": ["Our DFT code, r²SCAN single point with density of states (20 atoms, 5×5×5 k-mesh, 10×10×10 k-mesh for the density of states, spin-polarised): 44 s on 16 vCPUs (AMD EPYC)."]}}